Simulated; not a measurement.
{"formula": "CsPbVSe4", "space_group": "P2_1/m", "property": "relaxed structure and formation energy", "method": {"name": "r²SCAN+rVV10", "program": "dft"}, "notes": ["A learned potential took the relaxation's first steps, and DFT finished it. No distortion of lower symmetry was looked for, except any that an order of spins or orbitals brings, so the crystal may be unstable against one.", "The values with spin–orbit coupling rest on a further run, with no atom moved. All the others leave it out. In our tests on four compounds of Pb, formation energies lay 0.12 eV per atom below measured enthalpies on average without the coupling, and 0.03 below with it.", "The hull is built from a list of measured and predicted phases of these elements, in the same method. Most of those were relaxed by a learned potential and then loosely by DFT, which in a few left the potential's cell as it was.", "In our tests the cohesive energies of 22 transition metals missed by 0.4 eV per atom on average, and a compound carries its elements' errors in proportion.", "Without spin–orbit coupling, which lowers free atoms of Tl, Pb, Bi and Po, the cohesive energy is too high.", "A label such as Se1 counts that element's sites, in the structure's order.", "The formation energy is relative to bcc Cs, fcc Pb, bcc V and trigonal Se.", "Our list of phases has no other structure of this formula, so none was compared."], "caution": "Some of these results are doubtful; see the notes after them.", "values": {"formation_energy_eV_per_atom": -0.933, "energy_above_hull_meV_per_atom": 9, "cohesive_energy_eV_per_atom": 3.74, "band_gap_eV": 1.43, "gap_is_direct": true, "least_direct_gap_eV": 1.43, "density_g_per_cm3": 5.25, "volume_Å3_per_atom": 31.93, "magnetic_order": "none", "formation_energy_with_spin_orbit_eV_per_atom": -0.9, "band_gap_with_spin_orbit_eV": 1.37, "least_direct_gap_with_spin_orbit_eV": 1.37, "dimensions_of_bonding": 3, "is_polar": false, "nearest_neighbours_Å": {"V–Se": 2.26, "Pb–Se": 3.0, "Cs–Se": 3.56}, "neighbours": {"Cs": "9 Se (8 at 3.56 to 3.75 and 1 at 4.40 Å) and 1 V at 4.09 Å [2 more Se at 4.97 Å]", "Pb": "6 Se at 3.00 to 3.20 Å [distorted PbSe₆ trigonal prism; 2 more Se at 3.72 Å]", "V": "4 Se (1 at 2.26 and 3 at 2.28 Å) [VSe₄ tetrahedron, angles 105 to 112°]", "Se1": "1 V at 2.28 Å, 1 Pb at 3.03 Å (V–Se–Pb 86°) and 4 Cs (2 at 3.71, 1 at 3.72 and 1 at 4.40 Å)", "Se2": "1 V at 2.26 Å, 1 Pb at 3.00 Å (V–Se–Pb 87°) and 1 Cs at 3.56 Å", "Se3": "1 V at 2.28 Å, 2 Pb at 3.11 and 3.20 Å and 2 Cs at 3.73 and 3.75 Å"}, "shortest_distances_of_other_pairs_Å": {"Pb–V": 3.59}, "lowest_mixture_of_other_formulas": [{"formula": "Cs3VSe4", "space_group": "Pnma", "share_of_atoms": 0.381, "formation_energy_eV_per_atom": -1.328, "structure_is_from": "Alexandria"}, {"formula": "PbSe", "space_group": "Fm-3m", "share_of_atoms": 0.286, "formation_energy_eV_per_atom": -0.669, "structure_is_from": "the Materials Project"}, {"formula": "V5Se8", "space_group": "C2/m", "share_of_atoms": 0.171, "formation_energy_eV_per_atom": -0.987, "structure_is_from": "the Materials Project"}, {"formula": "V2Se9", "space_group": "C2/c", "share_of_atoms": 0.163, "formation_energy_eV_per_atom": -0.471, "structure_is_from": "the Materials Project"}], "energy_above_that_mixture_meV_per_atom": 9}, "structure": {"cell": {"a": 6.889, "b": 7.161, "c": 9.549, "beta": 108.4}, "sites": [["Cs", "2e", 0.2249, 0.25, 0.4291], ["Pb", "2e", 0.2528, 0.25, 0.9448], ["V", "2e", 0.6925, 0.25, 0.8195], ["Se", "2e", 0.8868, 0.25, 0.6661], ["Se", "2e", 0.893, 0.25, 0.0576], ["Se", "4f", 0.4818, -0.0028, 0.783]], "relaxed_in": "r²SCAN+rVV10", "before_relaxation": {"source": "a calculated one from the Alexandria database", "space_group": "P2_1/m", "cell": {"a": 7.069, "b": 7.299, "c": 9.712, "beta": 107.35}, "sites": [["Cs", "2e", 0.2325, 0.25, 0.4305], ["Pb", "2e", 0.2514, 0.25, 0.9389], ["V", "2e", 0.7002, 0.25, 0.8244], ["Se", "2e", 0.8914, 0.25, 0.6699], ["Se", "2e", 0.899, 0.25, 0.0565], ["Se", "4f", 0.4927, 0, 0.7917]]}}, "notes_on_the_results": {"notes": ["Through its 6 Se, Pb shares edges with 2 Pb and 2 V, and corners with 2 V. Through its 4 Se, V shares edges with 2 Pb, and corners with 2 Pb. That count leaves out Cs.", "No moments survive from a start with parallel spins.", "The band gap is direct, at the zone-boundary point k = (0.5, 0, −0.5). Here k is in the reciprocal axes of the conventional cell.", "Spin–orbit coupling narrows the gap in r²SCAN+rVV10 little, if at all. In our tests on such compounds of Pb, Bi or Po, that gap was typically 20 to 30% narrower than HSE06's, which may itself be too wide."], "on_the_method": {"known_error": "On compounds with a large volume per atom in our tests, it missed measured formation enthalpies by 0.06 eV per atom and volumes by 1.7% on average. Its competing phases and elements may have used any of our builds. Put on one zero, their energies agreed within 0.13 meV per atom in nine of ten, but about one magnetic run in fifty ended in another state."}}, "run_times": {"relaxation_and_ground_state": ["The learned potential PET-OMat, first guess at the structure, which DFT may not use (14 atoms): 11 s on 4 vCPUs (AMD EPYC).", "r²SCAN+rVV10 single point, 2 runs (14 atoms): 16 s (18 k-points) and 47 s (24 k-points, spin-polarised) on 4 vCPUs (Intel Xeon).", "r²SCAN+rVV10 single point (14 atoms, 90 k-points): 18 s on 16 vCPUs (Intel Xeon).", "r²SCAN+rVV10 relaxation (14 atoms, 24 k-points, 6 steps): 12 s on 16 vCPUs (Intel Xeon).", "r²SCAN+rVV10 single point with band energies, 2 runs (14 atoms, 24 k-points): 13 s (bands at 28 k-points) and 19 s (bands at 77 k-points) on 16 vCPUs (Intel Xeon).", "r²SCAN+rVV10 single point with band energies (14 atoms, 24 k-points, bands at 11 k-points): 24 s on 4 vCPUs (Intel Xeon).", "r²SCAN+rVV10+SOC single point with band energies (14 atoms, 18 k-points, bands at 14 k-points): 30 s on 16 vCPUs (Intel Xeon).", "Together these used 31 vCPU-minutes."]}}